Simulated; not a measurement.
{"material": "amorphous SiO₂/largely crystalline HfO₂ with an oxide layer of 75% Al and 25% W", "family": "dipole layers between amorphous silica and largely crystalline hafnia", "design": {"dopant": "W", "codopant": "Al", "share": 75}, "added_cations_1e14_per_cm2": {"Al": 5.44, "W": 1.81}, "method": "Learned potentials made this structure. NEP89 quenched the two films, and PET-MAD relaxed them, and then, with every mass set to 25 u, melted the middle of the stack at 5000 K, held it at 3200 K for 4.5 ps, cooled it to 1400 K in 9 ps and then to 100 K, and relaxed it. r²SCAN at 500 eV (PAW, Γ point, dipole correction) then relaxed it for up to 12 steps, towards 0.12 eV/Å. Atoms tagged 0 stayed where the potentials put them, and those tagged 2 moved as one body. The undoped stacks' and crystalline oxides' values were calculated beforehand in the DFT code, with the same PAW files. A threshold shift is the vacuum step of a blank, which is the same stack with a layer of HfO₂, less this stack's.", "check_against_measurements": "This method missed its check: for six elements, differences between mean shifts were 0.32 V off, where 0.25 was allowed and predicting no change gives 0.44. That supports a large change's direction, and not its size. The other quantities are unchecked. Measured with Al alone, in other stacks: +40 mV for each 10¹⁴/cm² (Suarez-Segovia et al., IEEE Electron Device Letters), and +0.12 V for 0.56 nm of its oxide (Zheng et al., IEEE Transactions on Electron Devices, 2022). No measured shift was compared for W.", "limits": "There is no silicon channel, gate metal or fixed charge, and the layer was put at the interface by hand. The potentials have no explicit long-range electrostatics. PET-MAD's energies favour large dipoles more than r²SCAN's do, so it probably exaggerates differences between layers. The slab's free faces can set its gap. The melt's height is fixed by an assumed volume for each oxide, which the added thickness mostly repeats.", "note": "This is one small glass. Its step scatters from glass to glass by 0.6 to 1.2 V, depending on the layer, so only the mean of many is a prediction. A state's shares are as the DFT code divides it among the atoms, and another division would give other shares.", "zero_of_the_shifts": "The blank only adds HfO₂ to HfO₂, which should shift nothing, yet its vacuum step lies 0.26 ± 0.05 V from that of the stack with no layer, for an unknown cause. So the zero of these shifts is unsure by about that much, and those from the blank were mostly more negative than the measured ones.", "threshold_shift_of_all_cells_V": {"mean": 0.065, "standard_error": 0.077, "cells": 125, "mean_from_the_stack_with_no_layer": 0.329}, "r2SCAN": {"vacuum_step_hafnia_less_silica_eV": -2.217, "slab_gap_eV": 3.707, "highest_filled_state_shares": {"O": 0.95, "Si": 0.03, "Hf": 0.0, "Al": 0.01, "W": 0.0}, "lowest_empty_state_shares": {"O": 0.38, "Si": 0.01, "Hf": 0.04, "Al": 0.01, "W": 0.56}, "threshold_shift_V": 0.29, "largest_force_left_eV_per_angstrom": 0.061, "dopants": {"Al": {"effective_coordination_number": 4.0, "oxygen_bond_angstrom": 1.776, "share_of_its_oxygens_on_Si": 0.28, "share_of_its_oxygens_on_Hf": 0.5}, "W": {"effective_coordination_number": 4.39, "oxygen_bond_angstrom": 1.831, "share_of_its_oxygens_on_Si": 0.3, "share_of_its_oxygens_on_Hf": 0.4}}, "Si_O_Si_bridges": 44, "oxygens_on_one_Si": 8, "O_O_bonds": 0}, "structure_from_the_learned_potentials": {"cell_angstrom": [10.5, 10.5, 29.0], "elements": "O O O O Si O O Si Si Si O O Si O O O O Si Si O O O O O Si Si O Si O O O O O Si Si Si O Si Si Si Si O O O O O O Si O O O O O O O O O O Si Si Si O O Si O O Si O O O Si O O O O O Hf O O Hf O O O O Hf O O O O O O O Hf O Hf O Hf O O Hf O O Hf Hf Hf Hf O Hf Hf O O Hf O O Hf O O O O O O Hf Hf O Hf O O O O O Hf Hf Hf O O Hf O Hf O O Hf O O O O Al Al O O O O O O Al Al O O O O W O Al O O O Al W", "tags": "10110100000110001001000101100101011111111000110110010101111011101001000121111222212212211111221112221112111221121212212121112112121222221221122211111111111111111111111", "positions_angstrom": [[1.44, 6.571, 10.773], [8.428, 9.501, 7.399], [1.136, 2.711, 9.644], [3.344, 6.16, 18.119], [6.46, 1.243, 5.923], [4.676, 6.022, 12.548], [7.334, 5.438, 5.64], [0.918, 10.482, 6.437], [5.293, 10.36, 8.167], [8.407, 6.592, 6.098], [3.147, 2.494, 6.006], [9.066, 3.846, 13.551], [6.19, 8.919, 10.518], [2.041, 4.934, 5.976], [6.105, 4.55, 7.889], [6.341, 0.931, 7.515], [5.213, 10.05, 9.764], [0.314, 2.493, 8.249], [7.405, 8.448, 8.095], [1.541, 9.169, 10.254], [0.814, 1.424, 7.159], [8.409, 8.034, 5.267], [5.873, 8.886, 7.706], [4.528, 5.253, 10.027], [0.693, 5.272, 6.844], [5.297, 10.426, 12.94], [5.348, 1.309, 12.078], [3.574, 0.929, 6.051], [9.287, 2.164, 8.643], [5.366, 2.826, 9.814], [3.861, 0.274, 7.527], [3.73, 9.995, 13.114], [2.281, 0.068, 5.539], [0.302, 9.209, 9.189], [2.126, 7.974, 11.182], [10.374, 2.853, 13.583], [6.921, 5.4, 13.556], [0.426, 6.29, 9.559], [8.957, 1.29, 9.967], [7.448, 3.858, 13.416], [2.975, 8.776, 13.893], [7.872, 6.982, 7.59], [10.147, 10.115, 5.488], [5.003, 0.852, 5.253], [6.168, 9.337, 12.064], [10.1, 7.715, 9.35], [0.218, 3.897, 7.508], [6.25, 2.176, 11.048], [9.738, 1.352, 13.734], [9.927, 5.966, 6.073], [1.153, 6.205, 8.071], [6.027, 7.289, 10.531], [7.592, 0.254, 5.262], [1.967, 8.167, 12.772], [3.555, 4.084, 8.016], [7.384, 1.193, 10.344], [3.67, 7.738, 10.816], [6.957, 3.329, 11.947], [0.199, 3.426, 10.808], [6.264, 4.364, 6.258], [4.706, 6.504, 11.004], [9.826, 10.414, 9.74], [10.25, 4.883, 10.123], [4.898, 4.13, 8.93], [9.508, 2.337, 11.08], [6.743, 2.852, 5.808], [3.355, 4.049, 6.391], [0.801, 3.41, 12.311], [0.94, 9.397, 7.641], [4.732, 4.597, 5.702], [8.635, 9.6, 5.79], [7.562, 8.882, 9.65], [4.589, 9.611, 21.932], [9.46, 6.609, 14.34], [8.391, 0.86, 20.082], [8.754, 2.608, 18.314], [9.785, 4.389, 18.426], [7.358, 0.864, 23.692], [2.06, 9.609, 21.726], [0.818, 2.611, 23.314], [7.358, 7.867, 23.703], [4.848, 5.248, 15.451], [7.358, 4.36, 23.698], [4.915, 4.365, 23.74], [4.27, 0.811, 17.956], [4.914, 7.859, 23.743], [4.594, 2.613, 21.927], [8.42, 7.901, 20.104], [5.931, 0.952, 19.314], [8.438, 4.37, 20.09], [3.24, 4.425, 20.051], [5.897, 9.393, 17.537], [6.063, 2.612, 23.321], [9.836, 9.61, 21.935], [4.656, 4.519, 18.392], [5.91, 4.386, 19.943], [7.134, 2.681, 19.574], [4.916, 0.864, 23.743], [7.309, 6.12, 21.743], [6.062, 9.611, 23.324], [1.57, 5.925, 15.237], [3.27, 7.909, 20.022], [9.735, 0.833, 18.35], [0.813, 6.112, 23.317], [1.997, 2.644, 19.579], [1.91, 9.572, 19.654], [3.605, 2.736, 18.252], [3.475, 7.861, 22.212], [6.058, 6.112, 23.324], [5.833, 6.222, 18.065], [0.75, 4.38, 19.824], [8.722, 7.863, 22.225], [0.73, 7.815, 19.914], [7.308, 9.613, 21.739], [7.122, 6.156, 19.665], [4.592, 6.113, 21.924], [10.17, 4.365, 23.745], [8.262, 9.55, 15.141], [2.111, 7.865, 23.69], [3.199, 0.782, 19.967], [9.838, 6.115, 21.931], [1.911, 6.11, 19.574], [7.08, 9.713, 19.559], [2.512, 1.032, 16.692], [3.478, 4.363, 22.209], [6.282, 3.353, 17.686], [0.674, 9.446, 17.978], [2.065, 2.614, 21.726], [5.92, 8.021, 19.839], [2.111, 4.358, 23.683], [4.61, 7.84, 18.352], [3.48, 0.862, 22.209], [8.726, 4.364, 22.223], [10.171, 0.863, 23.743], [9.841, 2.615, 21.931], [0.816, 9.609, 23.316], [3.205, 9.445, 17.918], [8.728, 0.863, 22.221], [2.111, 0.859, 23.68], [8.591, 6.118, 18.321], [9.757, 7.849, 18.506], [2.062, 6.118, 21.73], [10.169, 7.86, 23.747], [7.313, 2.617, 21.737], [0.569, 6.159, 17.886], [1.735, 9.944, 16.613], [9.138, 0.576, 15.149], [0.905, 3.002, 14.832], [6.715, 7.377, 15.176], [5.374, 1.196, 16.418], [6.757, 3.081, 14.629], [7.848, 1.16, 16.269], [0.698, 0.886, 19.702], [6.594, 10.278, 15.962], [1.19, 2.129, 16.26], [4.147, 7.743, 14.414], [0.021, 0.697, 16.313], [5.944, 10.389, 14.372], [0.78, 2.795, 17.858], [10.466, 6.063, 15.779], [8.609, 9.623, 18.227], [8.409, 7.837, 15.111], [2.052, 9.147, 15.155], [9.713, 4.519, 16.338], [9.641, 7.714, 16.451], [6.604, 2.451, 16.193], [5.45, 6.348, 14.278]]}, "structure_after_r2SCAN": {"cell_angstrom": [10.5, 10.5, 29.0], "elements": "O O O O Si O O Si Si Si O O Si O O O O Si Si O O O O O Si Si O Si O O O O O Si Si Si O Si Si Si Si O O O O O O Si O O O O O O O O O O Si Si Si O O Si O O Si O O O Si O O O O O Hf O O Hf O O O O Hf O O O O O O O Hf O Hf O Hf O O Hf O O Hf Hf Hf Hf O Hf Hf O O Hf O O Hf O O O O O O Hf Hf O Hf O O O O O Hf Hf Hf O O Hf O Hf O O Hf O O O O Al Al O O O O O O Al Al O O O O W O Al O O O Al W", "tags": "10110100000110001001000101100101011111111000110110010101111011101001000121111222212212211111221112221112111221121212212121112112121222221221122211111111111111111111111", "positions_angstrom": [[1.341, 6.66, 10.816], [8.428, 9.501, 7.399], [1.2, 2.754, 9.582], [3.6, 7.015, 17.827], [6.46, 1.243, 5.923], [4.653, 6.185, 12.61], [7.334, 5.438, 5.64], [0.918, 10.482, 6.437], [5.293, 10.36, 8.167], [8.407, 6.592, 6.098], [3.147, 2.494, 6.006], [9.259, 4.454, 13.171], [6.25, 9.02, 10.559], [2.041, 4.934, 5.976], [6.105, 4.55, 7.889], [6.341, 0.931, 7.515], [5.247, 10.097, 9.779], [0.314, 2.493, 8.249], [7.405, 8.448, 8.095], [1.547, 9.224, 10.229], [0.814, 1.424, 7.159], [8.409, 8.034, 5.267], [5.873, 8.886, 7.706], [4.62, 5.279, 10.052], [0.693, 5.272, 6.844], [5.401, 10.661, 12.891], [5.538, 1.596, 12.156], [3.574, 0.929, 6.051], [9.287, 2.164, 8.643], [5.381, 2.838, 9.794], [3.861, 0.274, 7.527], [3.836, 10.211, 12.856], [2.281, 0.068, 5.539], [0.301, 9.255, 9.178], [2.122, 8.033, 11.153], [10.544, 3.453, 13.405], [7.032, 5.847, 13.299], [0.406, 6.361, 9.533], [9.025, 1.35, 10.005], [7.639, 4.341, 13.099], [3.094, 9.081, 13.757], [7.872, 6.982, 7.59], [10.147, 10.115, 5.488], [5.003, 0.852, 5.253], [6.33, 9.572, 12.073], [10.085, 7.774, 9.311], [0.218, 3.897, 7.508], [6.371, 2.379, 11.016], [9.906, 1.982, 13.632], [9.927, 5.966, 6.073], [1.153, 6.205, 8.071], [6.032, 7.409, 10.696], [7.592, 0.254, 5.262], [2.062, 8.357, 12.736], [3.555, 4.084, 8.016], [7.462, 1.305, 10.407], [3.625, 7.706, 10.708], [7.086, 3.673, 11.709], [0.274, 3.542, 10.688], [6.264, 4.364, 6.258], [4.713, 6.555, 11.016], [9.842, 10.45, 9.776], [10.221, 4.945, 10.014], [4.898, 4.13, 8.93], [9.64, 2.425, 11.059], [6.743, 2.852, 5.808], [3.355, 4.049, 6.391], [1.001, 3.723, 12.105], [0.94, 9.397, 7.641], [4.732, 4.597, 5.702], [8.635, 9.6, 5.79], [7.582, 8.896, 9.646], [4.835, 10.464, 21.656], [9.69, 7.35, 14.073], [8.638, 1.698, 19.817], [8.994, 3.438, 18.044], [10.023, 5.211, 18.164], [7.604, 1.718, 23.415], [2.306, 10.462, 21.449], [1.064, 3.464, 23.038], [7.604, 8.72, 23.427], [5.159, 5.697, 15.523], [7.603, 5.213, 23.422], [5.16, 5.218, 23.464], [4.497, 1.676, 17.694], [5.16, 8.712, 23.466], [4.839, 3.466, 21.65], [8.676, 8.734, 19.83], [6.186, 1.775, 19.031], [8.689, 5.198, 19.824], [3.498, 5.263, 19.746], [6.227, 10.137, 17.358], [6.309, 3.465, 23.044], [10.082, 10.464, 21.658], [4.934, 5.362, 17.97], [6.15, 5.22, 19.591], [7.366, 3.512, 19.299], [5.162, 1.717, 23.466], [7.555, 6.973, 21.466], [6.307, 10.464, 23.047], [1.804, 6.635, 14.993], [3.52, 8.742, 19.762], [9.986, 1.676, 18.115], [1.058, 6.965, 23.04], [2.26, 3.501, 19.301], [2.169, 10.396, 19.384], [3.824, 3.585, 17.921], [3.721, 8.714, 21.935], [6.303, 6.965, 23.047], [6.109, 7.078, 17.785], [1.003, 5.216, 19.54], [8.968, 8.716, 21.949], [0.982, 8.626, 19.654], [7.553, 10.466, 21.462], [7.362, 6.982, 19.395], [4.838, 6.966, 21.647], [10.416, 5.218, 23.469], [8.373, 10.229, 14.886], [2.357, 8.718, 23.413], [3.457, 1.647, 19.694], [10.084, 6.968, 21.654], [2.175, 6.939, 19.285], [7.345, 10.522, 19.289], [2.752, 1.784, 16.382], [3.724, 5.216, 21.932], [6.551, 4.11, 17.404], [0.975, 10.2, 17.718], [2.31, 3.467, 21.449], [6.168, 8.829, 19.628], [2.357, 5.211, 23.406], [4.877, 8.668, 18.12], [3.726, 1.715, 21.933], [8.972, 5.217, 21.947], [10.417, 1.716, 23.467], [10.086, 3.468, 21.655], [1.062, 10.462, 23.039], [3.505, 10.287, 17.674], [8.974, 1.716, 21.944], [2.357, 1.712, 23.403], [8.846, 6.934, 18.07], [10.016, 8.669, 18.23], [2.308, 6.971, 21.454], [10.415, 8.713, 23.471], [7.559, 3.47, 21.46], [0.819, 6.974, 17.587], [2.026, 10.671, 16.355], [9.337, 1.199, 15.019], [1.038, 3.762, 14.64], [6.92, 7.843, 14.889], [5.627, 1.93, 16.152], [7.081, 3.542, 14.357], [8.084, 1.805, 16.144], [0.963, 1.695, 19.444], [6.785, 10.953, 15.784], [1.407, 2.861, 16.017], [4.285, 8.079, 14.331], [0.259, 1.419, 16.102], [5.837, 10.605, 14.406], [1.014, 3.563, 17.603], [10.699, 6.84, 15.523], [8.91, 10.439, 17.994], [8.554, 8.509, 14.834], [2.264, 9.665, 15.01], [9.905, 5.323, 16.082], [9.821, 8.488, 16.169], [6.895, 3.14, 15.978], [5.614, 6.734, 14.187]]}, "run_times": ["melt and quench of 2 cells with the learned potential PET-MAD, 64 runs (167 atoms): 2,477 to 5,431 s each on 4 vCPUs (AMD EPYC, Intel Xeon).", "r²SCAN relaxation, 128 runs (167 atoms): 90 to 1,024 s each on 16 vCPUs (AMD EPYC, Intel Xeon).", "HSE06 single point, 4 runs (167 atoms): 403 to 511 s each on 16 vCPUs (AMD EPYC)."]}